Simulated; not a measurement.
{"formula": "C11H9Cl2N3O", "space_group": "P-1", "property": "electric field gradients and quadrupole couplings", "method": {"name": "r²SCAN+rVV10", "program": "dft", "known_error": "In our tests on 74 crystals, 83 quadrupole couplings of various elements lay typically 10% from the measured ones, and within 25% four times in five, though small ones can be far off."}, "notes": ["The gradients are for atoms at rest. Vzz is the tensor's principal value of largest size. A coupling is the size of eQVzz/h, for the isotope's tabulated quadrupole moment Q (Stone, IAEA, INDC(NDS)-0833, 2021). A site's number counts its element's sites in the structure's order.", "Our tests had no ²H, and no ¹⁴N in a molecule. Where water or a CH₃, NH₃ or NH₄ group turns, a measured coupling is an average, and can be far smaller.", "The remaining notes are on the crystal's structure and ground state.", "In a crystal of molecules, the gap in r²SCAN+rVV10 was typically 35 to 45% narrower than by G₀W₀ in our tests."], "caution": "Some of these results are doubtful; see the notes after them.", "values": {"sites": {"C1": {"Vzz_1e21_V_per_m2": 1.52, "asymmetry": 0.27}, "C2": {"Vzz_1e21_V_per_m2": -3.15, "asymmetry": 0.01}, "C3": {"Vzz_1e21_V_per_m2": 2.74, "asymmetry": 0.51}, "C4": {"Vzz_1e21_V_per_m2": -3.14, "asymmetry": 0.76}, "C5": {"Vzz_1e21_V_per_m2": 3.44, "asymmetry": 0.22}, "C6": {"Vzz_1e21_V_per_m2": 1.72, "asymmetry": 0.62}, "C7": {"Vzz_1e21_V_per_m2": 1.29, "asymmetry": 0.22}, "C8": {"Vzz_1e21_V_per_m2": 3.26, "asymmetry": 0.75}, "C9": {"Vzz_1e21_V_per_m2": 2.68, "asymmetry": 0.31}, "C10": {"Vzz_1e21_V_per_m2": 0.99, "asymmetry": 0.74}, "C11": {"Vzz_1e21_V_per_m2": -2.66, "asymmetry": 0.47}, "H1": {"Vzz_1e21_V_per_m2": 2.97, "asymmetry": 0.07, "isotope": "2H", "quadrupole_coupling_size_MHz": 0.205, "highest_NQR_line_MHz": 0.158}, "H2": {"Vzz_1e21_V_per_m2": 2.81, "asymmetry": 0.05, "isotope": "2H", "quadrupole_coupling_size_MHz": 0.194, "highest_NQR_line_MHz": 0.148}, "H3": {"Vzz_1e21_V_per_m2": 2.81, "asymmetry": 0.04, "isotope": "2H", "quadrupole_coupling_size_MHz": 0.194, "highest_NQR_line_MHz": 0.147}, "H4": {"Vzz_1e21_V_per_m2": 2.79, "asymmetry": 0.04, "isotope": "2H", "quadrupole_coupling_size_MHz": 0.193, "highest_NQR_line_MHz": 0.146}, "H5": {"Vzz_1e21_V_per_m2": 2.84, "asymmetry": 0.06, "isotope": "2H", "quadrupole_coupling_size_MHz": 0.196, "highest_NQR_line_MHz": 0.15}, "H6": {"Vzz_1e21_V_per_m2": 2.83, "asymmetry": 0.04, "isotope": "2H", "quadrupole_coupling_size_MHz": 0.196, "highest_NQR_line_MHz": 0.149}, "H7": {"Vzz_1e21_V_per_m2": 2.67, "asymmetry": 0.04, "isotope": "2H", "quadrupole_coupling_size_MHz": 0.184, "highest_NQR_line_MHz": 0.14}, "H8": {"Vzz_1e21_V_per_m2": 2.81, "asymmetry": 0.04, "isotope": "2H", "quadrupole_coupling_size_MHz": 0.194, "highest_NQR_line_MHz": 0.148}, "H9": {"Vzz_1e21_V_per_m2": 2.81, "asymmetry": 0.03, "isotope": "2H", "quadrupole_coupling_size_MHz": 0.194, "highest_NQR_line_MHz": 0.147}, "O": {"Vzz_1e21_V_per_m2": -16.2, "asymmetry": 0.13, "isotope": "17O", "quadrupole_coupling_size_MHz": 10.1, "highest_NQR_line_MHz": 3.01}, "N1": {"Vzz_1e21_V_per_m2": 8.96, "asymmetry": 0.89, "isotope": "14N", "quadrupole_coupling_size_MHz": 4.43, "highest_NQR_line_MHz": 4.3}, "N2": {"Vzz_1e21_V_per_m2": -6.42, "asymmetry": 0.46, "isotope": "14N", "quadrupole_coupling_size_MHz": 3.17, "highest_NQR_line_MHz": 2.74}, "N3": {"Vzz_1e21_V_per_m2": -9.5, "asymmetry": 0.1, "isotope": "14N", "quadrupole_coupling_size_MHz": 4.69, "highest_NQR_line_MHz": 3.64}, "Cl1": {"Vzz_1e21_V_per_m2": 36.0, "asymmetry": 0.09, "Vzz_axis": "towards a neighbouring C", "isotope": "35Cl", "quadrupole_coupling_size_MHz": 71.1, "highest_NQR_line_MHz": 35.6}, "Cl2": {"Vzz_1e21_V_per_m2": 34.7, "asymmetry": 0.15, "Vzz_axis": "towards a neighbouring C", "isotope": "35Cl", "quadrupole_coupling_size_MHz": 68.6, "highest_NQR_line_MHz": 34.4}}}, "structure": {"cell": {"a": 6.926, "b": 8.815, "c": 9.681, "alpha": 73.8, "beta": 86.22, "gamma": 84.65}, "sites": [["C", "2i", 0.0436, 0.2062, 0.1138], ["C", "2i", 0.1152, 0.8419, 0.9342], ["C", "2i", 0.1251, 0.3194, 0.9941], ["C", "2i", 0.1905, 0.6673, 0.4482], ["C", "2i", 0.2032, 0.5459, 0.5752], ["C", "2i", 0.2464, 0.6349, 0.3183], ["C", "2i", 0.2566, 0.9562, 0.8581], ["C", "2i", 0.2551, 0.7631, 0.1781], ["C", "2i", 0.2752, 0.3961, 0.5686], ["C", "2i", 0.3033, 0.4021, 0.9892], ["C", "2i", 0.3277, 0.3766, 0.433], ["H", "2i", 0.0968, 0.1653, 0.2212], ["H", "2i", 0.1536, 0.5663, 0.6774], ["H", "2i", 0.2236, 0.9985, 0.7446], ["H", "2i", 0.2528, 0.0569, 0.9034], ["H", "2i", 0.2875, 0.2982, 0.6652], ["H", "2i", 0.3108, 0.5031, 0.894], ["H", "2i", 0.3095, 0.4418, 0.0859], ["H", "2i", 0.4057, 0.9035, 0.8669], ["H", "2i", 0.4317, 0.3209, 0.9855], ["O", "2i", 0.3752, 0.8598, 0.1547], ["N", "2i", 0.0235, 0.3426, 0.8786], ["N", "2i", 0.1244, 0.7567, 0.0782], ["N", "2i", 0.3135, 0.4903, 0.3117], ["Cl", "2i", 0.0979, 0.8549, 0.4505], ["Cl", "2i", 0.4166, 0.1908, 0.4177]], "relaxed_in": "r²SCAN+rVV10", "starting_structure": "a measured one from the Crystallography Open Database"}, "ground_state": {"method": "r²SCAN+rVV10", "program": "dft", "energy_above_hull_meV_per_atom": 343, "magnetic_order": "none"}, "notes_on_the_results": {"notes": ["By Löwdin's projections, Cl1's p orbital along the axis of Vzz holds 1.26 electrons, and the two across it 1.93 each on average; Cl2's p orbital along the axis of Vzz holds 1.27 electrons, and the two across it 1.93 each on average. These counts move charge from anions to cations, so they compare only between sites with like neighbours, and to about 0.03 electron. In our tests such counts followed large changes of a gradient, but not always those of about 10%.", "Where the asymmetry is near 1, Vzz's sign and axis say little.", "The remaining notes are on the crystal's structure and ground state.", "Its volume ends 6% smaller than in the measured structure from which it began. The calculation leaves out thermal and zero-point expansion."]}, "run_times": {"this_property": ["r²SCAN+rVV10 single point with electric field gradients (52 atoms, 80 k-points): 27 s on 16 vCPUs (AMD EPYC).", "r²SCAN+rVV10 single point (52 atoms, 80 k-points): 41 s on 16 vCPUs (AMD EPYC).", "Together these used 18 vCPU-minutes."]}}